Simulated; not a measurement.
{"material": "amorphous Al₀.₉La₀.₁O₁.₅ on monolayer MoTe₂", "family": "amorphous insulators on monolayer channels", "design": {"channel": "MoTe2", "host": "Al", "guest": "La", "share": 0.1, "nitrogen": 0}, "what": "one cell of amorphous Al₀.₉La₀.₁O₁.₅", "formula": "Al43La5O72", "method": "Quenched from the melt with the learned potential PET-MAD, which also gave the vibrations, and relaxed with its cell in r²SCAN (our DFT code). The gap with vibrations is from one snapshot, so its difference from the gap at rest is noisy. A gap is at Γ. It passes over one filled level for every 20 anions, and up to as many empty ones that are spread over fewer than ten atoms. Our DFT code is version 0.2.0, and VASP is version 6.6.1, in our patched build r10. PET-MAD gives forces in two ways, as the gradient of its energy and by a quicker direct prediction, which needn't agree with it. This cell was quenched with the gradient, and the glasses in the method's own check against measurements with the direct forces. The optical permittivity is from r²SCAN in VASP.", "check_against_measurements": {"summary": "This method failed its check, against 20 barriers for holes by photoemission on MoS₂ and WS₂ of one or more layers. A change of insulator was 1.31 eV off (root mean square), where 0.5 was allowed and predicting no change gives 1.28. The values were 1.0 eV off, and the worst, one each of TiO₂ and ZnO, 2.5 eV. Three changes of channel on silica were 0.95 eV off, against 0.57. Six conduction edges by internal photoemission were from 0.4 eV too low to 1.4 eV too high. These figures are from before hydrogen was tethered to the anions in the melt. The channel's gap, which the barrier for electrons subtracts, is unchecked, as are the density, the permittivity and the bonds.", "properties": {}}, "caveats": ["By our own rule, a cell is partly crystallised if its cations' strongest Bragg peak is over half a perfect crystal's. Glassy ones have 0.15 to 0.4 of it, and some lie between.", "The hybrid's gaps of these glasses can miss those of real films by about 2 eV either way. Silica's is 9.9 eV against a measured 8.9 (Afanas'ev and Stesmans, 2000)."], "quench_ps": 13.8, "partly_crystallised": false, "density_g_cm3": 3.311, "optical_permittivity_zz": 2.749, "gap_ev": {"r2scan": 4.46, "hse06": 5.512, "dielectric_dependent_pbe0": 7.359, "dielectric_dependent_pbe0_with_vibrations": 7.039}, "cations": {"Al": {"anions_around": 4.442, "median_bond_angstrom": 1.802}, "La": {"anions_around": 6.8, "median_bond_angstrom": 2.524}}, "largest_force_left_ev_angstrom": 0.025, "structure_from_learned_potential": {"lattice_angstrom": [[11.439, 0.0, 0.0], [0.0, 11.439, 0.0], [0.0, 0.0, 11.439]], "sites_fractional": [["O", 0.3164, 0.0009, 0.5332], ["O", 0.2778, 0.2222, 0.3811], ["O", 0.3124, 0.7701, 0.4378], ["O", 0.1547, 0.8714, 0.9061], ["O", 0.6721, 0.5424, 0.2608], ["Al", 0.9951, 0.9793, 0.4645], ["Al", 0.4814, 0.1969, 0.647], ["O", 0.6941, 0.8107, 0.9334], ["O", 0.5214, 0.7243, 0.2856], ["La", 0.0819, 0.7999, 0.1976], ["O", 0.5747, 0.2782, 0.5515], ["O", 0.7661, 0.8826, 0.7038], ["Al", 0.8785, 0.6396, 0.4632], ["O", 0.0884, 0.2088, 0.2282], ["Al", 0.6978, 0.3459, 0.969], ["O", 0.7124, 0.4241, 0.8137], ["Al", 0.6546, 0.6447, 0.6015], ["O", 0.121, 0.4128, 0.6057], ["O", 0.1399, 0.4216, 0.3786], ["Al", 0.3316, 0.7269, 0.9934], ["Al", 0.1402, 0.3095, 0.7142], ["La", 0.8611, 0.1958, 0.2346], ["Al", 0.6753, 0.6964, 0.2996], ["Al", 0.8048, 0.0157, 0.6261], ["Al", 0.386, 0.1093, 0.2983], ["O", 0.7255, 0.3231, 0.3813], ["O", 0.759, 0.656, 0.7177], ["O", 0.2573, 0.0029, 0.2922], ["Al", 0.137, 0.7493, 0.8019], ["O", 0.5504, 0.2702, 0.766], ["La", 0.3009, 0.9962, 0.0303], ["O", 0.5913, 0.5017, 0.6252], ["O", 0.9972, 0.2592, 0.7493], ["Al", 0.7377, 0.9497, 0.846], ["O", 0.7245, 0.6671, 0.4617], ["Al", 0.8631, 0.3353, 0.7661], ["La", 0.4024, 0.8827, 0.6907], ["O", 0.7082, 0.0991, 0.3158], ["O", 0.272, 0.8016, 0.1138], ["O", 0.5924, 0.2331, 0.9957], ["Al", 0.8693, 0.7689, 0.698], ["Al", 0.5348, 0.1448, 0.8641], ["Al", 0.4611, 0.5672, 0.6819], ["Al", 0.7369, 0.9731, 0.4008], ["O", 0.518, 0.9116, 0.1117], ["Al", 0.7989, 0.552, 0.8242], ["O", 0.245, 0.6592, 0.8871], ["O", 0.6119, 0.483, 0.0077], ["O", 0.9481, 0.6934, 0.5904], ["O", 0.1137, 0.013, 0.1221], ["Al", 0.7217, 0.549, 0.1017], ["O", 0.1428, 0.6108, 0.4907], ["Al", 0.8488, 0.3554, 0.4848], ["Al", 0.9993, 0.904, 0.922], ["Al", 0.1083, 0.2706, 0.3718], ["O", 0.9521, 0.2782, 0.4049], ["O", 0.458, 0.9667, 0.3431], ["O", 0.9623, 0.0407, 0.6102], ["O", 0.4121, 0.6133, 0.0606], ["O", 0.9535, 0.6441, 0.3315], ["Al", 0.3229, 0.9169, 0.4046], ["Al", 0.2537, 0.5365, 0.7879], ["O", 0.8485, 0.971, 0.9515], ["Al", 0.1801, 0.7607, 0.5231], ["O", 0.114, 0.5999, 0.7402], ["O", 0.7583, 0.3821, 0.1275], ["O", 0.8493, 0.9185, 0.4871], ["O", 0.7898, 0.3193, 0.6257], ["O", 0.6914, 0.0671, 0.5273], ["O", 0.487, 0.0612, 0.7094], ["Al", 0.0834, 0.562, 0.3503], ["O", 0.9202, 0.4819, 0.7572], ["O", 0.1101, 0.1138, 0.4422], ["O", 0.9753, 0.7954, 0.8038], ["Al", 0.0804, 0.1585, 0.0773], ["Al", 0.0138, 0.5398, 0.6384], ["O", 0.3657, 0.4517, 0.4323], ["O", 0.9548, 0.7993, 0.0405], ["Al", 0.234, 0.4821, 0.5164], ["O", 0.5195, 0.7084, 0.6439], ["O", 0.7426, 0.7015, 0.1508], ["O", 0.1731, 0.1614, 0.6715], ["O", 0.1861, 0.2081, 0.9903], ["O", 0.0198, 0.0552, 0.8609], ["Al", 0.8098, 0.7514, 0.0215], ["Al", 0.4639, 0.5007, 0.9728], ["O", 0.0976, 0.8647, 0.4459], ["Al", 0.1138, 0.0597, 0.2802], ["Al", 0.5587, 0.876, 0.973], ["Al", 0.6382, 0.1873, 0.434], ["Al", 0.4781, 0.2684, 0.1], ["O", 0.908, 0.4946, 0.5127], ["O", 0.3853, 0.1529, 0.9004], ["O", 0.4925, 0.1919, 0.3782], ["Al", 0.4028, 0.3036, 0.4412], ["Al", 0.6596, 0.3934, 0.2565], ["O", 0.6837, 0.8593, 0.316], ["O", 0.391, 0.3675, 0.0111], ["Al", 0.8794, 0.1213, 0.9109], ["O", 0.2116, 0.8006, 0.6701], ["O", 0.8112, 0.5979, 0.9703], ["O", 0.5994, 0.0055, 0.8962], ["O", 0.3526, 0.2466, 0.5814], ["O", 0.7919, 0.086, 0.7699], ["Al", 0.2988, 0.2787, 0.9237], ["Al", 0.2437, 0.1357, 0.5312], ["O", 0.4227, 0.8304, 0.9111], ["O", 0.5204, 0.3564, 0.2171], ["O", 0.9334, 0.1663, 0.0527], ["Al", 0.5403, 0.875, 0.2545], ["O", 0.3177, 0.5383, 0.6403], ["O", 0.9697, 0.0086, 0.3085], ["Al", 0.6429, 0.361, 0.675], ["Al", 0.0366, 0.1094, 0.7216], ["La", 0.3685, 0.6013, 0.2667], ["O", 0.2338, 0.3767, 0.8176], ["O", 0.1702, 0.6217, 0.2417], ["O", 0.4263, 0.5305, 0.8269], ["O", 0.818, 0.2681, 0.9007], ["O", 0.3984, 0.1483, 0.1518]]}, "structure_after_r2scan": {"lattice_angstrom": [[11.787, 0.167, 0.02], [0.167, 11.437, -0.077], [0.02, -0.077, 11.189]], "sites_fractional": [["O", 0.3088, 0.0069, 0.5353], ["O", 0.3016, 0.217, 0.3768], ["O", 0.3162, 0.7763, 0.4504], ["O", 0.1301, 0.853, 0.9345], ["O", 0.6704, 0.5376, 0.2658], ["Al", 0.9868, 0.9616, 0.4588], ["Al", 0.4842, 0.1966, 0.6453], ["O", 0.6976, 0.8149, 0.9338], ["O", 0.5192, 0.7207, 0.2915], ["La", 0.0953, 0.8068, 0.1649], ["O", 0.5744, 0.2791, 0.55], ["O", 0.7703, 0.8841, 0.7026], ["Al", 0.8762, 0.6303, 0.4631], ["O", 0.0875, 0.2194, 0.2245], ["Al", 0.6947, 0.3428, 0.9687], ["O", 0.7111, 0.4232, 0.8126], ["Al", 0.6505, 0.6417, 0.6044], ["O", 0.12, 0.4156, 0.608], ["O", 0.1389, 0.4271, 0.3763], ["Al", 0.3439, 0.7281, 0.9893], ["Al", 0.1355, 0.3118, 0.72], ["La", 0.8625, 0.1898, 0.2264], ["Al", 0.6695, 0.692, 0.3066], ["Al", 0.8091, 0.0155, 0.6242], ["Al", 0.3941, 0.1087, 0.3027], ["O", 0.723, 0.3186, 0.3817], ["O", 0.7549, 0.6556, 0.7193], ["O", 0.2592, 0.007, 0.2909], ["Al", 0.1316, 0.7462, 0.8098], ["O", 0.5548, 0.267, 0.7671], ["La", 0.3093, 0.003, 0.0392], ["O", 0.5896, 0.5, 0.625], ["O", 0.9952, 0.2586, 0.7478], ["Al", 0.7389, 0.955, 0.8473], ["O", 0.7245, 0.6631, 0.4649], ["Al", 0.8605, 0.3339, 0.7656], ["La", 0.3985, 0.8844, 0.683], ["O", 0.7165, 0.0942, 0.31], ["O", 0.2877, 0.8076, 0.112], ["O", 0.5925, 0.2327, 0.9975], ["Al", 0.8649, 0.7639, 0.6988], ["Al", 0.5357, 0.1445, 0.8648], ["Al", 0.4574, 0.5649, 0.6785], ["Al", 0.736, 0.9689, 0.3983], ["O", 0.5192, 0.9093, 0.1124], ["Al", 0.7928, 0.5496, 0.8257], ["O", 0.2529, 0.664, 0.8849], ["O", 0.6088, 0.481, 0.0084], ["O", 0.9453, 0.6846, 0.5924], ["O", 0.1221, 0.0215, 0.123], ["Al", 0.7152, 0.5455, 0.1047], ["O", 0.1507, 0.6161, 0.4872], ["Al", 0.8406, 0.3558, 0.4835], ["Al", 0.9838, 0.9009, 0.9208], ["Al", 0.0892, 0.2855, 0.3702], ["O", 0.9415, 0.2863, 0.3946], ["O", 0.4533, 0.9629, 0.3475], ["O", 0.9609, 0.044, 0.5971], ["O", 0.415, 0.612, 0.0615], ["O", 0.9528, 0.6343, 0.3319], ["Al", 0.319, 0.9201, 0.405], ["Al", 0.2535, 0.5367, 0.7889], ["O", 0.8463, 0.9803, 0.9537], ["Al", 0.1833, 0.7631, 0.5278], ["O", 0.1105, 0.5967, 0.7498], ["O", 0.7523, 0.3759, 0.127], ["O", 0.8486, 0.9088, 0.4795], ["O", 0.7863, 0.315, 0.6249], ["O", 0.6979, 0.0666, 0.5261], ["O", 0.4889, 0.0591, 0.7048], ["Al", 0.0885, 0.572, 0.3456], ["O", 0.916, 0.4799, 0.7633], ["O", 0.1204, 0.1466, 0.4403], ["O", 0.9705, 0.7928, 0.8015], ["Al", 0.0865, 0.1644, 0.0736], ["Al", 0.0092, 0.5373, 0.6472], ["O", 0.3628, 0.4497, 0.43], ["O", 0.9364, 0.7998, 0.0442], ["Al", 0.2322, 0.4818, 0.5151], ["O", 0.5155, 0.7053, 0.6436], ["O", 0.7302, 0.6981, 0.1551], ["O", 0.1744, 0.1662, 0.6722], ["O", 0.1921, 0.207, 0.9854], ["O", 0.0157, 0.0449, 0.8462], ["Al", 0.801, 0.7463, 0.0281], ["Al", 0.4646, 0.4957, 0.9732], ["O", 0.1013, 0.864, 0.447], ["Al", 0.1208, 0.0728, 0.2866], ["Al", 0.5615, 0.8775, 0.9697], ["Al", 0.6443, 0.1854, 0.4319], ["Al", 0.4801, 0.2676, 0.1033], ["O", 0.9016, 0.4886, 0.5203], ["O", 0.3903, 0.154, 0.9008], ["O", 0.5056, 0.1847, 0.3763], ["Al", 0.4136, 0.3026, 0.4377], ["Al", 0.6564, 0.3895, 0.2581], ["O", 0.6745, 0.8553, 0.3228], ["O", 0.392, 0.3662, 0.0141], ["Al", 0.8842, 0.123, 0.903], ["O", 0.2051, 0.8036, 0.6798], ["O", 0.8038, 0.5932, 0.9752], ["O", 0.6019, 0.0071, 0.8964], ["O", 0.3583, 0.2522, 0.5838], ["O", 0.7926, 0.0877, 0.7673], ["Al", 0.3019, 0.2794, 0.9238], ["Al", 0.2501, 0.1504, 0.5267], ["O", 0.4287, 0.8324, 0.9065], ["O", 0.5194, 0.3576, 0.2227], ["O", 0.9454, 0.1704, 0.0426], ["Al", 0.5368, 0.8701, 0.2579], ["O", 0.3153, 0.5408, 0.6396], ["O", 0.9821, 0.0184, 0.3122], ["Al", 0.6419, 0.3586, 0.6755], ["Al", 0.0403, 0.1089, 0.7097], ["La", 0.3679, 0.6029, 0.2711], ["O", 0.2319, 0.3789, 0.8209], ["O", 0.1746, 0.6304, 0.2371], ["O", 0.4262, 0.5237, 0.8254], ["O", 0.8156, 0.2672, 0.9008], ["O", 0.4072, 0.146, 0.1521]]}, "run_times": ["r²SCAN and HSE06 on the channel in our DFT code, 2 runs (3 to 12 atoms): 17 to 235 s each on 16 vCPUs (AMD EPYC, Intel Xeon).", "melt and quench of the film with PET-MAD, 16 runs (177 atoms): 2,687 to 3,466 s each on 4 vCPUs (AMD EPYC).", "relaxation of the sheet on the film with PET-MAD and D3, 16 runs (213 atoms): 375 to 1,069 s each on 4 vCPUs (AMD EPYC, Intel Xeon).", "r²SCAN+rVV10 relaxation of the stack in our DFT code, 16 runs (213 atoms): 80 to 313 s each on 16 vCPUs (AMD EPYC, Intel Xeon).", "melt, quench and vibrations of the glass with PET-MAD, on its energy's gradient, 6 runs (120 atoms): 4,517 to 4,738 s each on 4 vCPUs (AMD EPYC).", "r²SCAN relaxation of the glass in our DFT code, 6 runs (120 atoms): 116 to 325 s each on 16 vCPUs (AMD EPYC, Intel Xeon).", "levels of the glass in our DFT code, once with HSE06 and twice with dielectric-dependent PBE0, 6 runs (120 atoms): 191 to 395 s each on 16 vCPUs (AMD EPYC, Intel Xeon)."]}